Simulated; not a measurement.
{"formula": "V2MoRh", "space_group": "P4/mmm", "property": "orbital make-up of the electronic states", "method": {"name": "r²SCAN, with Löwdin's projections of the states", "program": "our DFT code", "known_error": "In our tests on 61 crystals, our DFT code and VASP agreed within 0.05 eV on a centre and 1 point on a share nine times in ten, but another choice of orbitals often changes a share by 10 to 60% of itself, and typically moves a centre by 0.1 eV, or by 0.3 for an early metal's d and 0.7 for a metal's p."}, "notes": ["Our DFT code projects the states on free atoms' orbitals, made orthogonal by Löwdin's method, and our own script averages over energy, so counts and shares are approximate.", "A shell's centre is the mean energy of the middle 80% of its filled states, over all its element's atoms, and its marks are the means around their 10% and 90% points. Its count includes its share of the bonds, so a formally empty shell has one too.", "Energies are from the Fermi level, and states are counted down to −12 eV, or −17 for V 3d and Mo 4d. A shell may have gaps between its marks, so its centre is a mean and needn't be a level. Weight in a distant band can pull a mark far out, and the centre too.", "Densities of states are of both spins, and are converged to about 5%, except beside narrow peaks and in dips. Those at the Fermi level are averaged over about 0.1 eV, so beside a steep edge they take in its tail.", "The rest of the states lies in shells that aren't named, such as most elements' outer s, or in no orbital, as between the atoms. Most metals' empty p shells aren't projected on, so their neighbours' counts and shares take in part of that weight."], "caution": "The crystal's structure or ground state is in some doubt; see the notes after the results.", "structure": {"cell": {"a": 4.287, "c": 3.03}, "sites": [["V", "2e", 0, 0.5, 0.5], ["Mo", "1a", 0, 0, 0], ["Rh", "1c", 0.5, 0.5, 0]], "relaxed_in": "r²SCAN", "starting_structure": "a calculated one from the Alexandria database"}, "values": {"filled_shells": {"V 3d": {"electrons_per_atom": 3.8, "centre_eV": -2.27, "lower_mark_eV": -4.5, "upper_mark_eV": -0.4}, "Mo 4d": {"electrons_per_atom": 5.4, "centre_eV": -2.56, "lower_mark_eV": -4.6, "upper_mark_eV": -1.0}, "Rh 4d": {"electrons_per_atom": 8.2, "centre_eV": -3.74, "lower_mark_eV": -5.0, "upper_mark_eV": -1.7}}, "states_at_the_fermi_level_per_eV_per_atom": 1.03, "mean_states_per_eV_per_atom_in_ranges_from_the_fermi_level": {"−1.5 to 0 eV": 0.88, "−0.3 to 0 eV": 0.81, "0 to 0.3 eV": 1.18, "0 to 1.5 eV": 1.19}, "shares_at_the_fermi_level_percent": {"V 3d": 65, "Rh 4d": 20, "Mo 4d": 7, "the rest": 8}, "states_at_the_fermi_level_per_eV_per_atom_of_its_element": {"V 3d": 1.34, "Mo 4d": 0.27, "Rh 4d": 0.84}}, "ground_state": {"method": "r²SCAN", "program": "our DFT code", "energy_above_hull_meV_per_atom": 47, "magnetic_order": "ferrimagnetic"}, "notes_on_the_results": {"notes": ["Within 1.5 eV of the Fermi level the density of states, per eV and atom and averaged over about 0.1 eV, is highest (1.50) at +0.85 eV. Within 1.5 eV of the Fermi level it is lowest (0.60) at −0.40 eV.", "The remaining notes are on the crystal's structure and ground state.", "DFT often gives a metal weak moments that the real one lacks, so this one's may not be real."]}, "run_times": {"this_property": ["Our DFT code, r²SCAN single point with density of states (4 atoms, 768 k-points, 4,950-point k-mesh for the density of states, spin-polarised): 1.7 min on 4 vCPUs (Intel Xeon)."]}}